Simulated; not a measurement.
{"formula": "Pd7InSe2", "space_group": "I4/mmm", "property": "electric field gradients and quadrupole couplings", "method": {"name": "r²SCAN", "program": "dft", "known_error": "In our tests on 74 crystals, 83 quadrupole couplings of various elements lay typically 10% from the measured ones, and within 25% four times in five, though small ones can be far off."}, "notes": ["The gradients are for atoms at rest. Vzz is the tensor's principal value of largest size. A coupling is the size of eQVzz/h, for the isotope's tabulated quadrupole moment Q (Stone, IAEA, INDC(NDS)-0833, 2021). A site's number counts its element's sites in the structure's order.", "Spin–orbit coupling is left out, which can move the gradients at and beside In. In our tests it moved some heavy elements' by next to nothing, and Bi's in Bi₂Se₃ by over half."], "caution": "Some of these results are doubtful; see the notes after them.", "structure": {"cell": {"a": 4.082, "c": 20.321}, "sites": [["Pd", "2a", 0, 0, 0], ["Pd", "4d", 0, 0.5, 0.25], ["Pd", "8g", 0, 0.5, 0.0961], ["In", "2b", 0, 0, 0.5], ["Se", "4e", 0, 0, 0.1715]], "relaxed_in": "r²SCAN", "starting_structure": "a calculated one from the Alexandria database"}, "values": {"sites": {"Pd1": {"Vzz_1e21_V_per_m2": null}, "Pd2": {"Vzz_1e21_V_per_m2": null}, "Pd3": {"Vzz_1e21_V_per_m2": null}, "In": {"Vzz_1e21_V_per_m2": -2.01, "asymmetry": 0.0, "Vzz_axis": "along c", "isotope": "115In", "quadrupole_coupling_size_MHz": 37.4, "highest_NQR_line_MHz": 6.24}, "Se": {"Vzz_1e21_V_per_m2": 1.08, "asymmetry": 0.0}}}, "ground_state": {"method": "r²SCAN", "program": "dft", "energy_above_hull_meV_per_atom": 58, "magnetic_order": "none"}, "notes_on_the_results": {"notes": ["In 10²¹ V/m², Vzz comes out as −2.16 (asymmetry 0.00) at Pd1, +1.32 (asymmetry 0.00) at Pd2 and +2.44 (asymmetry 0.41) at Pd3. That isn't given as a value, since it's what is left of large parts that cancel, on which our codes have disagreed.", "By Löwdin's projections, In's p orbital along the axis of Vzz holds 0.73 electrons, and the two across it 0.66 each on average. These counts move charge from anions to cations, so they compare only between sites with like neighbours, and to about 0.03 electron. In our tests an imbalance of under 0.2 electron followed the gradient poorly.", "At Se, a coarser mesh of k-points may change the gradient by up to a quarter, or by 0.04 × 10²¹ V/m² where it is small."]}, "run_times": {"this_property": ["r²SCAN single point with electric field gradients, 2 runs (10 atoms): 11 s (1,152 k-points) and 18 s (2,304 k-points) on 16 vCPUs (AMD EPYC).", "r²SCAN single point (10 atoms, 576 k-points): 29 s on 4 vCPUs (AMD EPYC).", "Together these used 9.7 vCPU-minutes."]}}